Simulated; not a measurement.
{"formula": "Cu2Sc2O5", "space_group": "Pna2_1", "property": "refractive index and optical absorption", "method": {"name": "r²SCAN by independent particles, moved to HSE06's gap, without excitons, local fields, phonons or spin–orbit coupling", "program": "dft", "known_error": "We have no test on magnets, and in our tests on 54 other crystals with direct gaps over 1.2 eV, it missed the refractive index measured below the gap by 3% on average."}, "notes": ["The onsets share the error of HSE06's gap. In our tests on nine magnetic oxides of copper, HSE06's gap was always wider than the measured one, by 1.4 eV on average.", "Coordinates of k are in the reciprocal axes of the conventional cell.", "The remaining notes are on the crystal's structure and ground state.", "r²SCAN can choose the wrong magnetic order, or give one to a crystal that really has none."], "caution": "Some of these results are doubtful; see the notes after them.", "values": {"refractive_index_at_long_wavelengths": 2.07, "electronic_permittivity": 4.29, "refractive_index_at_589_nm": 2.13, "refractive_index_at_589_nm_by_polarisation": {"along a": 2.17, "along b": 2.08, "along c": 2.15}, "birefringence_at_long_wavelengths": 0.072, "birefringence_at_589_nm": 0.084, "abbe_number": 22, "onset_of_direct_absorption_at_1_per_μm_eV": 3.59, "onset_above_band_gap_eV": 0.06, "onset_of_direct_absorption_at_10_per_μm_eV": 3.93, "direct_absorption_at_589_nm_per_μm": 0, "efficiency_of_an_ideal_solar_cell_0.5_μm_thick_by_direct_absorption_percent": 0.9}, "structure": {"cell": {"a": 10.439, "b": 3.217, "c": 12.016}, "sites": [["Cu", "4a", 0.0095, 0.1556, 0], ["Cu", "4a", 0.2398, 0.3517, 0.1099], ["Sc", "4a", 0.0397, 0.2829, 0.7202], ["Sc", "4a", 0.2105, 0.2831, 0.3902], ["O", "4a", 0.0682, 0.2158, 0.1546], ["O", "4a", 0.0799, 0.7736, 0.3574], ["O", "4a", 0.1247, 0.2103, 0.555], ["O", "4a", 0.1703, 0.7857, 0.7524], ["O", "4a", 0.1812, 0.2898, 0.9549]], "relaxed_in": "r²SCAN", "starting_structure": "a measured one from the Crystallography Open Database"}, "ground_state": {"method": "r²SCAN", "program": "dft", "energy_above_hull_meV_per_atom": 40, "magnetic_order": "antiferromagnetic"}, "notes_on_the_results": {"notes": ["Every transition is moved up by 2.16 eV, which makes the least direct gap 3.58 eV, as in HSE06. The band gap in HSE06 is 3.53 eV, and without phonons nothing is absorbed between the two.", "The transition across r²SCAN's least direct gap, at a point near k = (0, 0.45, 0.44), is forbidden or nearly so: its Kane energy 2|p|²/m is under 0.01 eV. No transition at that point up to 3.0 eV higher has a mean Kane energy of 1 eV.", "Some polarisation reaches 1 per μm at 3.58 eV, and at 3.79 eV all of them do, a spread of 0.21 eV. By axis, it is first reached at 3.77 eV along a, 3.62 eV along b and 3.58 eV along c.", "Up to 11 eV, the mean ε₂, smoothed, has peaks of 3.6 at 4.4 eV and 5.1 at 10.0 eV.", "The shift exceeds the gap that it corrects, so the strength of the absorption near the edge is uncertain. Where that absorption is strong, the index is uncertain too, even at long wavelengths. In a magnet one shift for all transitions is crude, and those within an ion's own shell, which colour many such crystals, are missing.", "The remaining notes are on the crystal's structure and ground state.", "Without a U, the gap in r²SCAN of a compound with moments on an open d shell can be several times too narrow."]}, "run_times": {"this_property": ["HSE06 single point with band energies (36 atoms, 24 k-points, bands at 4 k-points, spin-polarised): 11 min on 32 vCPUs (Intel Xeon).", "r²SCAN single point with independent-particle optics, 2 runs (36 atoms, 108 k-points, spin-polarised): 2.1 min (1 k-point for the optics, 85 empty bands) and 74 min (134 empty bands) on 16 vCPUs (AMD EPYC).", "Together these used 26 vCPU-hours."]}}